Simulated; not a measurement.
{"reaction": "Cd(OiPr)2 → Cd(OH)(OiPr) + propene", "what": "Loss of an alkene from OiPr in diisopropoxocadmium, in the gas", "ligands": {"OiPr": "isopropoxo", "OH": "hydroxo"}, "about": "Each species is calculated as one uncharged molecule in vacuum, in its lowest form found, whatever its form in a real solid, liquid or vapour. Molecules are chosen to fill series, and some have never been made.", "series": ["Loss of an alkene from OiPr in M(OiPr)2, in the gas", "Loss of an alkene from X in CdX2, in the gas"], "method": {"program": "The DFT code, in Gaussian basis sets, with all electrons and scalar relativity (X2C).", "structures": "Shapes, conformers and spins were searched with the learned potential OrbMol-v2. The lowest few of each spin were then relaxed in PBE0-D3(BJ), which also gave the harmonic vibrations. That used x2c-TZVPPall on C and H, and the energies' basis on other atoms.", "energies": "Single points on those structures, each with a search for lower electronic states, in x2c-TZVPPall (quadruple zeta from K on) with added diffuse functions, and with no counterpoise correction. Open shells are unrestricted, and so is a singlet where that lowers it. Each species has the spin that is lowest in ωB97M-V, which is the main method. ωB97M(2) is a double hybrid.", "CCSD(T)": "On restricted Hartree–Fock orbitals, in x2c-TZVPPall, plus MP2's change on going to x2c-QZVPPall with added diffuse functions. Hf to Hg instead have cc-pwCVTZ-PP and cc-pwCVQZ-PP, with core potentials. The valence is correlated, with any shells just under it, and the rest is frozen. It isn't extrapolated to a complete basis.", "thermal_terms": "An ideal gas at 1 bar, of rigid rotors with PBE0-D3(BJ)'s unscaled harmonic vibrations. The entropy of modes under about 100 cm⁻¹ is damped by Grimme's formula. Only one conformer counts, so entropies and free energies of floppy molecules are rough. All the methods share these terms, and the spin–orbit shift.", "charges_and_bond_orders": "Intrinsic charges and spin populations come from the DFT code's own form of intrinsic atomic orbitals, and bond orders are Wiberg–Mayer indices in similar orbitals.", "spin_orbit_coupling": "Its shift is that of self-consistent two-component PBE0, in a triple-zeta basis with spin–orbit core potentials on heavy atoms. A light degenerate radical has its first-order lowering instead, and a free F, Cl or Br atom has its hydride's shift plus that lowering (an atom's from the DFT code's built-in PBE atom)."}, "check_against_measurements": "This kind of step is unchecked, as the check had no such case. On 16 measured enthalpies of reductive elimination (of H2, CH4, SiH4 or a halogen, mostly from groups 13 and 14), ωB97M-V is off by a mean of 11 kJ/mol (3.7%), and passes the marks that were set beforehand.", "check_of_the_search": "Of 139 random reactions that were searched again, with 2.5 times the effort and other random starts, 0 of 263 species and 2 of 32 saddles came out over 4 kJ/mol lower. The largest fall in a barrier was 41 kJ/mol (13%). The reaction enthalpies moved by a mean of 0.1 kJ/mol (0.04%). That leaves out 1 whose repeat hadn't ended.", "products_less_reactants": {"enthalpy_at_298_K_kJ_per_mol": {"ωB97M-V": 60.0, "PBE0-D3(BJ)": 70.0, "r²SCAN-D4": 67.8, "ωB97M(2)": 62.6, "CCSD(T)": 59.7}, "agreement": "The 5 values agree on its sign. They span 10 kJ/mol, or 17% of ωB97M-V's.", "its_parts_kJ_per_mol": {"ωB97M-V electronic energy": 69.6, "spin–orbit shift": 0.0, "PBE0-D3(BJ) zero-point energy": -12.6, "heating to 298 K": 3.0}, "PBE0-D3(BJ)_entropy_at_298_K_J_per_mol_K": 192, "ωB97M-V_Gibbs_energy_at_1_bar_kJ_per_mol": {"298 K": 3, "500 K": -38, "700 K": -79}, "D3(BJ)_dispersion's_part_of_PBE0's_value_kJ_per_mol": 11.6}, "barrier": {"path": "One step, in the reactant's spin, in which a hydrogen moves from the alkyl group's second carbon to the ligand's donor atom, whose bond to that group breaks. No other mechanism was searched, and one may be faster.", "search": "It's the lowest found in 40 tries with the learned potential OrbMol-v2, refined in PBE0-D3(BJ). It was followed downhill to both sides in PBE0-D3(BJ) too.", "check_against_measurements": "This kind of step is unchecked, as the check had no such case. A check on 9 measured activation energies (of β-hydride elimination from alkyls of B, Al and Ga, and of the decay of SiH4, Si2H6 and GeH4) missed its marks, as only 5 gave a saddle in PBE0. With ωB97M-V added for such saddles, 9 of the same cases give one, and ωB97M-V is off by a mean of 10 kJ/mol (6.3%), and most on Si2H6, whose saddle lies under its products. Its changes between like molecules are 83% off, and too few are clear for a verdict.", "from_the_separate_reactants_to_the_saddle_without_tunnelling": {"enthalpy_at_298_K_kJ_per_mol": {"ωB97M-V": 249.7, "PBE0-D3(BJ)": 236.7, "r²SCAN-D4": 226.3, "ωB97M(2)": 250.3, "CCSD(T)": 249.8}, "agreement": "The 5 values agree on its sign. They span 24 kJ/mol, or 10% of ωB97M-V's.", "its_parts_kJ_per_mol": {"ωB97M-V electronic energy": 268.4, "spin–orbit shift": 0.0, "PBE0-D3(BJ) zero-point energy": -19.7, "heating to 298 K": 0.9}, "PBE0-D3(BJ)_entropy_at_298_K_J_per_mol_K": 14, "ωB97M-V_Gibbs_energy_at_1_bar_kJ_per_mol": {"298 K": 245, "500 K": 242, "700 K": 239}, "D3(BJ)_dispersion's_part_of_PBE0's_value_kJ_per_mol": 2.1}, "saddle_in_PBE0-D3(BJ)": {"imaginary_wavenumber_cm⁻¹": 1253, "breaking": [{"bond": "C–H", "length_Å": 1.598, "order": 0.32}, {"bond": "O–C", "length_Å": 1.637, "order": 0.65}], "forming": [{"bond": "O–H", "length_Å": 1.107, "order": 0.51}], "moving_hydrogen's_intrinsic_charge_e": 0.33, "centre's_intrinsic_charge_e": 1.27, "atoms_Å": "Cd 0.000 0.000 0.000; C 2.923 -0.377 -2.464; C 1.907 -1.483 -2.416; C 2.356 -2.834 -2.201; O 1.126 -1.357 -0.982; H 2.475 0.611 -2.342; H 3.673 -0.519 -1.684; H 3.430 -0.396 -3.432; H 1.089 -1.346 -3.123; H 1.819 -3.637 -2.691; H 3.418 -2.995 -2.051; H 1.561 -2.371 -0.895; C -0.054 1.629 2.974; C -0.714 2.244 1.753; C 0.231 3.188 1.029; O -1.233 1.266 0.894; H -0.739 0.942 3.471; H 0.842 1.067 2.677; H 0.260 2.390 3.693; H -1.581 2.830 2.094; H -0.252 3.607 0.145; H 0.556 4.010 1.672; H 1.131 2.648 0.707"}}, "rates": {"method": "Transition-state theory for this one path, with no tunnelling or recrossing. It's capped where the step or its reverse would outrun the collisions of hard spheres 5 Å across. It's the forward rate alone, in the high-pressure limit, so a small molecule at a reactor's pressure can be far slower, and a surface far faster. The rates aren't checked against measurements, and an error of 10 kJ/mol changes one 8-fold at 300 °C. The methods share their entropies, whose error can be tenfold too, and isn't in the spread.", "200 °C": {"log10_of_the_rate_per_s": {"ωB97M-V": -13.8, "PBE0-D3(BJ)": -12.4, "r²SCAN-D4": -11.2, "ωB97M(2)": -13.9, "CCSD(T)": -13.8}, "spread_across_methods_in_powers_of_ten": 2.6, "in_ωB97M-V": {"set_by": "the saddle", "ΔH_kJ_per_mol": 251, "log10_of_the_prefactor_of_exp(−ΔH/RT)_per_s": 13.9}}, "300 °C": {"log10_of_the_rate_per_s": {"ωB97M-V": -8.9, "PBE0-D3(BJ)": -7.7, "r²SCAN-D4": -6.8, "ωB97M(2)": -8.9, "CCSD(T)": -8.9}, "spread_across_methods_in_powers_of_ten": 2.2, "in_ωB97M-V": {"set_by": "the saddle", "ΔH_kJ_per_mol": 251, "log10_of_the_prefactor_of_exp(−ΔH/RT)_per_s": 14.0}}, "400 °C": {"log10_of_the_rate_per_s": {"ωB97M-V": -5.4, "PBE0-D3(BJ)": -4.4, "r²SCAN-D4": -3.6, "ωB97M(2)": -5.5, "CCSD(T)": -5.4}, "spread_across_methods_in_powers_of_ten": 1.9, "in_ωB97M-V": {"set_by": "the saddle", "ΔH_kJ_per_mol": 251, "log10_of_the_prefactor_of_exp(−ΔH/RT)_per_s": 14.1}}}, "species": [{"species": "Cd(OiPr)2", "name": "diisopropoxocadmium", "formula": "C6H14CdO2", "spin": "singlet", "starts_relaxed": {"by the learned potential": 36, "by DFT, until clearly higher": 3}, "in_PBE0-D3(BJ)": {"bonds_to_the_centre": [{"ligand": "OiPr", "count": 2, "distances_Å": {"Cd–O": 1.969}, "bond_order": 0.48, "relaxed_force_constant_N_per_m": 274, "ligand's_intrinsic_charge_e": -0.67}], "angles_degrees": {"O–Cd–O": [173]}, "centre's_charge_e": {"intrinsic": 1.35, "Bader": 1.16}, "dipole_moment_D": 1.52, "highest_filled_level_eV": -7.17, "orbital_gap_eV": 6.13, "zero_point_energy_kJ_per_mol": 510.4, "entropy_at_298_K_J_per_mol_K": 470, "strongest_harmonic_infrared_bands_[cm⁻¹,km/mol]": [[1004, 120], [1193, 220], [3013, 128], [3097, 171], [3133, 77]], "atoms_Å": "Cd 0.000 0.000 0.000; C 0.705 -3.272 -0.322; C -0.050 -2.551 -1.426; C -1.552 -2.708 -1.261; O 0.328 -1.205 -1.522; H 1.780 -3.133 -0.444; H 0.415 -2.871 0.658; H 0.490 -4.343 -0.314; H 0.235 -3.009 -2.385; H -1.871 -2.297 -0.294; H -2.079 -2.171 -2.051; H -1.856 -3.757 -1.288; C 0.359 0.201 3.338; C 0.426 1.463 2.495; C 1.860 1.815 2.140; O -0.386 1.373 1.357; H -0.677 -0.048 3.568; H 0.803 -0.642 2.792; H 0.909 0.309 4.276; H 0.012 2.290 3.091; H 1.889 2.713 1.521; H 2.470 1.984 3.030; H 2.323 0.994 1.576"}}, {"species": "Cd(OH)(OiPr)", "name": "hydroxo(isopropoxo)cadmium", "formula": "C3H8CdO2", "spin": "singlet", "starts_relaxed": {"by the learned potential": 36, "by DFT, until clearly higher": 3}, "in_PBE0-D3(BJ)": {"bonds_to_the_centre": [{"ligand": "OH", "count": 1, "distances_Å": {"Cd–O": 1.961}, "bond_order": 0.51, "relaxed_force_constant_N_per_m": 296, "ligand's_intrinsic_charge_e": -0.69}, {"ligand": "OiPr", "count": 1, "distances_Å": {"Cd–O": 1.965}, "bond_order": 0.49, "relaxed_force_constant_N_per_m": 278, "ligand's_intrinsic_charge_e": -0.67}], "angles_degrees": {"O–Cd–O": [174]}, "centre's_charge_e": {"intrinsic": 1.36, "Bader": 1.16}, "dipole_moment_D": 1.78, "highest_filled_level_eV": -7.31, "orbital_gap_eV": 5.98, "zero_point_energy_kJ_per_mol": 288.5, "entropy_at_298_K_J_per_mol_K": 398, "strongest_harmonic_infrared_bands_[cm⁻¹,km/mol]": [[623, 100], [1004, 56], [1195, 101], [3014, 59], [3098, 75]], "atoms_Å": "Cd 0.000 0.000 0.000; O -1.710 0.961 0.001; H -1.920 1.335 -0.856; C 1.603 -2.523 -1.562; C 1.910 -2.211 -0.108; C 1.083 -3.072 0.831; O 1.766 -0.845 0.174; H 1.814 -3.567 -1.806; H 2.193 -1.885 -2.221; H 0.540 -2.345 -1.770; H 2.972 -2.438 0.071; H 0.013 -2.901 0.657; H 1.273 -4.137 0.678; H 1.305 -2.824 1.869"}}, {"species": "propene", "name": "propene", "formula": "C3H6", "smiles": "C=CC", "spin": "singlet"}], "run_times": ["search over shapes, conformers and spins, with the learned potential OrbMol-v2, 3 runs (9 to 23 atoms): 18 to 105 s each on 4 vCPUs (AMD EPYC).", "PBE0-D3(BJ) relaxations and vibrations, in the DFT code, 2 runs (14 to 23 atoms): 176 to 503 s each on 8 vCPUs (AMD EPYC).", "single points in four functionals, with PBE0's charges and bond orders, in the DFT code, 3 runs (14 to 23 atoms): 87 to 204 s each on 8 vCPUs (AMD EPYC).", "PBE0-D3(BJ) relaxations and vibrations, in the DFT code (9 atoms): 12 s on 4 vCPUs (AMD EPYC).", "single points in four functionals, with PBE0's charges and bond orders, in the DFT code (9 atoms): 27 s on 4 vCPUs (AMD EPYC).", "PBE0 single points without and with spin–orbit coupling, in the DFT code, 2 runs (23 atoms): 20 s each on 8 vCPUs (AMD EPYC).", "CCSD(T) in a triple-zeta basis, and MP2 in a quadruple-zeta one, in the DFT code, 2 runs (23 atoms): 28 to 29 s each on one H200.", "PBE0 single points without and with spin–orbit coupling, in the DFT code, 2 runs (9 to 14 atoms): 4 to 16 s each on 4 vCPUs (AMD EPYC).", "CCSD(T) in a triple-zeta basis, and MP2 in a quadruple-zeta one, in the DFT code (14 atoms): 151 s on 16 vCPUs (AMD EPYC).", "CCSD(T) in a triple-zeta basis, and MP2 in a quadruple-zeta one, in the DFT code (9 atoms): 7 s on 8 vCPUs (AMD EPYC).", "search for the saddle point, with the learned potential OrbMol-v2 (23 atoms): 720 s on 4 vCPUs (AMD EPYC).", "PBE0-D3(BJ) saddle search and vibrations, in the DFT code (23 atoms): 785 s on 8 vCPUs (AMD EPYC)."]}